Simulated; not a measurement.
{"material": "amorphous Ti₅₁La₃₀Ba₁₂Zr₇ oxide", "family": "optical oxide films and glasses", "design": {"base": "Ti", "second": "Zr", "second_percent": 7, "third": "La", "third_percent": 30, "fourth": "Ba", "fourth_percent": 12}, "nominal_atomic_percent": {"Ba": 4.4, "La": 10.99, "O": 63.37, "Ti": 18.68, "Zr": 2.56}, "method": "One cell of this glass, which learned potentials quenched from the melt and DFT then relaxed. One cell's values scatter about the glass's. Springs kept the hot anions from pairing. So fast a quench leaves more disorder than a real glass has, and the composition may really crystallise or unmix. VASP then calculated the cells in r²SCAN+rVV10 at one k-point, without spin. A cell counts as relaxed if no force is over 0.15 eV/Å. A learned potential proposes how the ions follow a strain or a field, and directions in which it slides are pinned. That can leave one cell's modulus a fifth too high. The moduli are Voigt's averages, an upper bound. Neighbours are counted within 1.32 times the cation's usual distance to its three nearest anions, and their means are over the cations. The mean bond length averages each kind of bond's median. The formation energy is from the elements' crystals and molecules, whose runs had their own cutoff and k-meshes, with no correction. The electrons' responses are plain r²SCAN's. The spectrum is of independent electrons on a finer mesh, with the empty bands raised by HSE06's shift. Tauc's line is fitted where α is 30,000 to 200,000 per cm, and no gap is given where it ends well below the cells' lowest transitions. The index is at 633 nm, from ε∞ in a finite field, with that spectrum's dispersion.", "check_against_measurements": {"summary": "Against measurements on dense films and bulk glasses of oxides and oxynitrides, this method's mean error, and its root-mean-square error in a change, were: density 1% low and 5% (45 cases); Young's modulus 18% low and 21% (29 cases); index 1% high and 3% (34 cases); dielectric constant κ 3% low and 37% (76 cases); Tauc gap 13% low and 23% (31 cases, and 1 with no value). Over amorphous materials of all sorts, they were 1% high and 2% for 50 bond lengths, and 1% high and 13% for 53 coordination numbers. No formation energy or thermal conductivity was compared.", "properties": {"density": {"bar": "met", "least_change_taken_as_resolved": "12%"}, "Young's modulus": {"bar": "missed, with an error in a change of 21% (23% among films), against a bar of 11% and 64% for predicting no change", "least_change_taken_as_resolved": "26%"}, "refractive index": {"bar": "missed, with an error in a change of 4.1% among films, against a bar of 3.5% and 19% for predicting no change", "least_change_taken_as_resolved": "7%"}, "dielectric constant κ": {"bar": "missed, with an error in a change of 37% (45% among films), against a bar of 15% and 90% for predicting no change", "least_change_taken_as_resolved": "57%"}, "Tauc gap": {"bar": "missed, with an error in a change of 23%, against a bar of 9% and 39% for predicting no change", "least_change_taken_as_resolved": "26%"}, "mean bond length": {"bar": "missed, with an error in a change of 2.7% among films, against a bar of 2% and 22% for predicting no change", "least_change_taken_as_resolved": "4%"}, "mean coordination number": {"bar": "missed, with an error in a change of 13% (15% among films), against a bar of 10% and 69% for predicting no change", "least_change_taken_as_resolved": "17%"}}}, "known_limit": "In the comparison with measurements, five of nine films with much La or Zr had a calculated κ of 1.6 to 1.8 times the measured one, though two of LaLuO₃ had a third too little. So a rise in κ that comes from adding either may not be real.", "atoms_in_the_cell": {"Ba": 4, "La": 12, "O": 64, "Ti": 19, "Zr": 2}, "density_g_per_cm3": 5.141, "youngs_modulus_gpa": 90.78, "mean_coordination": 6.324, "mean_bond_length_angstrom": 2.264, "formation_energy_ev_per_atom": -3.529, "bulk_modulus_gpa": 93.56, "shear_modulus_gpa": 33.917, "failures": [], "structure_from_the_learned_potential": {"cubic_cell_side_angstrom": 11.212, "positions_angstrom": {"Ba": [[6.058, 9.621, 9.715], [2.321, 0.979, 9.69], [9.247, 1.891, 4.448], [3.843, 7.972, 1.761]], "La": [[0.656, 2.265, 1.433], [5.309, 7.715, 5.835], [3.831, 4.076, 0.462], [10.27, 5.076, 6.515], [6.566, 4.947, 3.672], [9.616, 1.526, 8.334], [7.808, 1.718, 1.083], [9.905, 8.876, 7.321], [9.113, 4.799, 10.537], [5.028, 1.832, 3.695], [2.665, 4.943, 4.068], [5.218, 0.833, 7.047]], "O": [[1.647, 7.669, 0.206], [4.307, 3.859, 2.77], [8.945, 10.863, 6.204], [10.584, 9.049, 0.99], [9.399, 6.42, 0.968], [8.228, 2.449, 10.117], [3.646, 5.917, 7.071], [0.925, 9.703, 5.317], [5.973, 0.254, 1.681], [7.84, 8.319, 5.286], [0.949, 10.194, 10.261], [7.316, 2.165, 7.585], [5.77, 0.966, 9.406], [8.901, 5.835, 3.662], [3.108, 4.838, 9.34], [6.59, 5.769, 6.567], [8.76, 10.725, 0.773], [10.378, 7.303, 5.474], [6.329, 9.927, 6.823], [8.226, 8.348, 2.45], [1.785, 8.932, 3.076], [1.904, 3.021, 8.018], [11.141, 4.478, 4.391], [10.65, 1.022, 10.717], [4.448, 6.35, 10.982], [4.9, 3.22, 8.081], [1.09, 1.668, 4.157], [2.928, 3.364, 5.787], [1.019, 5.812, 7.826], [7.236, 4.528, 8.742], [5.623, 7.325, 8.455], [1.689, 6.821, 5.247], [3.437, 11.087, 2.851], [3.844, 10.184, 0.01], [10.521, 3.873, 8.879], [5.658, 3.331, 5.45], [10.712, 2.541, 6.463], [5.889, 3.132, 11.104], [7.027, 2.732, 2.94], [1.541, 3.296, 10.73], [2.871, 0.311, 5.588], [3.271, 1.732, 0.872], [6.32, 8.701, 0.919], [6.512, 0.675, 5.092], [7.61, 6.85, 10.244], [8.888, 6.761, 7.824], [0.953, 0.351, 7.433], [9.32, 10.427, 9.141], [10.73, 8.04, 9.916], [5.881, 9.377, 3.774], [3.549, 10.664, 8.05], [8.234, 10.807, 3.33], [0.168, 5.579, 10.708], [8.306, 3.942, 5.722], [1.042, 8.708, 7.739], [3.233, 8.6, 6.376], [1.249, 4.37, 2.181], [2.862, 7.694, 8.99], [4.626, 6.388, 4.04], [10.276, 8.993, 3.745], [9.862, 3.534, 1.795], [11.114, 0.091, 2.543], [6.692, 5.873, 1.533], [0.214, 6.804, 2.621]], "Ti": [[4.105, 6.469, 9.266], [9.033, 7.587, 4.134], [0.977, 4.5, 9.466], [2.12, 7.136, 7.068], [1.236, 8.502, 9.773], [9.77, 10.076, 2.335], [3.379, 4.054, 7.533], [6.454, 2.638, 9.444], [6.838, 3.833, 6.722], [7.431, 10.319, 5.385], [7.225, 6.318, 8.355], [2.266, 10.172, 6.897], [10.676, 5.007, 2.783], [11.121, 7.264, 0.694], [6.862, 9.772, 2.396], [10.267, 10.447, 10.686], [4.151, 0.189, 1.194], [7.581, 7.203, 0.889], [0.717, 8.092, 4.24]], "Zr": [[1.672, 10.911, 3.849], [1.375, 1.951, 6.199]]}}, "structure_relaxed_by_dft": {"cubic_cell_side_angstrom": 11.185, "positions_angstrom": {"Ba": [[5.956, 9.594, 9.664], [2.317, 0.978, 9.664], [9.235, 1.899, 4.426], [3.893, 7.945, 1.805]], "La": [[0.666, 2.24, 1.435], [5.298, 7.706, 5.814], [3.794, 4.081, 0.477], [10.252, 5.076, 6.489], [6.524, 4.932, 3.674], [9.58, 1.514, 8.296], [7.807, 1.759, 1.083], [9.92, 8.884, 7.258], [9.082, 4.771, 10.505], [4.999, 1.82, 3.667], [2.648, 4.935, 4.056], [5.19, 0.853, 7.023]], "O": [[1.664, 7.674, 0.249], [4.289, 3.855, 2.772], [8.924, 10.869, 6.222], [10.507, 9.007, 0.948], [9.378, 6.382, 0.986], [8.197, 2.458, 10.09], [3.648, 5.909, 7.06], [0.901, 9.676, 5.304], [5.954, 0.269, 1.674], [7.823, 8.32, 5.279], [0.929, 10.174, 10.265], [7.29, 2.155, 7.57], [5.726, 0.969, 9.395], [8.871, 5.817, 3.667], [3.102, 4.829, 9.328], [6.568, 5.755, 6.536], [8.732, 10.741, 0.79], [10.348, 7.294, 5.465], [6.297, 9.914, 6.815], [8.216, 8.341, 2.443], [1.829, 8.896, 3.087], [1.884, 3.018, 7.995], [11.12, 4.447, 4.374], [10.62, 1.066, 10.696], [4.438, 6.351, 10.968], [4.881, 3.217, 8.061], [1.085, 1.667, 4.128], [2.91, 3.361, 5.768], [1.034, 5.786, 7.831], [7.208, 4.517, 8.712], [5.621, 7.315, 8.418], [1.655, 6.783, 5.267], [3.439, 11.048, 2.832], [3.801, 10.136, 0.004], [10.492, 3.866, 8.848], [5.631, 3.295, 5.449], [10.678, 2.544, 6.444], [5.854, 3.149, 11.074], [7.006, 2.742, 2.94], [1.549, 3.276, 10.704], [2.869, 0.31, 5.565], [3.261, 1.727, 0.88], [6.333, 8.709, 0.893], [6.485, 0.667, 5.069], [7.592, 6.795, 10.224], [8.878, 6.759, 7.797], [0.94, 0.346, 7.419], [9.342, 10.393, 9.117], [10.776, 7.919, 9.894], [5.843, 9.341, 3.734], [3.537, 10.631, 8.036], [8.222, 10.769, 3.344], [0.19, 5.533, 10.723], [8.29, 3.927, 5.705], [1.065, 8.686, 7.738], [3.219, 8.577, 6.354], [1.258, 4.368, 2.158], [2.891, 7.682, 8.99], [4.585, 6.388, 4.033], [10.265, 8.95, 3.721], [9.839, 3.487, 1.786], [11.119, 0.047, 2.512], [6.631, 5.916, 1.563], [0.228, 6.779, 2.647]], "Ti": [[4.119, 6.443, 9.249], [9.004, 7.562, 4.123], [0.975, 4.469, 9.433], [2.123, 7.129, 7.054], [1.281, 8.485, 9.783], [9.743, 10.028, 2.319], [3.368, 4.055, 7.508], [6.421, 2.637, 9.422], [6.825, 3.822, 6.701], [7.413, 10.31, 5.396], [7.216, 6.305, 8.314], [2.254, 10.155, 6.873], [10.671, 4.982, 2.758], [11.09, 7.22, 0.618], [6.85, 9.773, 2.385], [10.242, 10.472, 10.682], [4.138, 0.18, 1.176], [7.567, 7.196, 0.887], [0.716, 8.034, 4.198]], "Zr": [[1.673, 10.865, 3.834], [1.359, 1.952, 6.174]]}}, "run_times": ["melt and quench on the learned potential PET-MAD-S 1.6 (with VASP's single points, to correct its pressure), 6 runs (96 to 103 atoms): 9,523 to 15,510 s each on 4 vCPUs (AMD EPYC).", "r²SCAN+rVV10 relaxation in VASP, 6 runs (96 to 103 atoms): 526 to 1,473 s each on 16 vCPUs (AMD EPYC).", "r²SCAN response to a field in VASP, 4 runs (96 to 103 atoms): 4,041 to 6,539 s each on 16 vCPUs (AMD EPYC).", "r²SCAN+rVV10 force constants in VASP, 4 runs (96 to 103 atoms): 996 to 2,277 s each on 16 vCPUs (AMD EPYC).", "r²SCAN+rVV10 elastic constants in VASP, 6 runs (96 to 103 atoms): 1,948 to 4,808 s each on 16 vCPUs (AMD EPYC).", "HSE06 levels in VASP, 4 runs (96 to 103 atoms): 458 to 604 s each on 16 vCPUs (AMD EPYC, Intel Xeon).", "r²SCAN optical spectrum in VASP, 4 runs (96 to 103 atoms): 1,034 to 2,429 s each on 16 vCPUs (AMD EPYC, Intel Xeon).", "r²SCAN response to a field in VASP (again, by damped steps, as the Born charges had missed their sum rule) (101 atoms): 6,771 s on 16 vCPUs (AMD EPYC)."]}